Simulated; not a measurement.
{"formula": "Sc3Au2Zn", "space_group": "P4/mmm", "property": "optical response and colour of a metal", "method": {"name": "r²SCAN", "program": "dft", "known_error": "In our tests on 21 metals, its reflectance near 633 nm missed the measured one by 4 percentage points in the median, but by 19 to 28 in copper, TiN and AuAl₂, and in an earlier test by 38 in VN."}, "notes": ["The spectrum is that of independent particles, without local fields or spin–orbit coupling. The free electrons' damping isn't calculated, but taken as 0.1 eV. The transitions between bands are smeared by 0.1 eV, and their lifetimes, which would smooth peaks and dips, are left out.", "A reflectance is a flat surface's at normal incidence, and the colour is that of its mirror reflection in daylight. They and ε are means over polarisations. The film is free-standing and has that mean ε, and the sunlight is AM1.5G. The sphere is far smaller than the wavelength, and a value for a range is a mean over photon energy.", "r²SCAN puts the filled d bands of Au too high, so any transitions from them begin too low, in a true metal by some tenths of an eV.", "The lowest plasmon is taken as the first energy at which ε₁ rises through zero with an ε₂ under 2, or under 5 if that zero is sharp. The strongest peak of energy loss can lie far higher. Over 8 eV ε₁ often grazes zero, so the plasmon can be many eV wide, and another zero could have counted. Its energy hasn't been tested against measurement."], "values": {"unscreened_plasma_energy_of_free_electrons_eV": 4.77, "least_unscreened_plasma_energy_over_polarisations_eV": 4.51, "polarisation_of_plasmon_and_onset": "none, as they are those of the mean ε", "lowest_plasmon_eV": 12.36, "interband_onset_eV": null, "reflectance_percent": {"450 nm": 35, "550 nm": 38, "633 nm": 47, "650 nm": 48}, "permittivity_at_633_nm": {"ε1": -2.3, "ε2": 9.2}, "interband_ε2": {"0.5 eV": 74, "0.75 eV": 35, "1 eV": 15, "1.25 eV": 13, "1.5 eV": 11, "2 eV": 8.7, "3 eV": 8.7, "5 eV": 7.8}, "plasmonic_quality_−ε1/ε2_at_633_nm": 0.25, "colour_CIELAB": {"L*": 69, "a*": 7, "b*": 6, "C*": 9}, "sunlight_absorbed_by_an_opaque_piece_percent": 44, "daylight_through_a_10_nm_film_percent": 47, "width_of_hyperbolic_range_eV": 0.0, "absorption_of_a_small_sphere_in_water_um2_per_um3": {"400 to 700 nm": 23, "700 to 1350 nm": 9.1}, "mean_interband_ε2_from_800_to_2500_nm": 25}, "structure": {"cell": {"a": 3.377, "c": 10.03}, "sites": [["Sc", "1a", 0, 0, 0], ["Sc", "2g", 0, 0, 0.3365], ["Au", "2h", 0.5, 0.5, 0.1735], ["Zn", "1d", 0.5, 0.5, 0.5]], "relaxed_in": "r²SCAN", "starting_structure": "a calculated one from the Open Quantum Materials Database"}, "ground_state": {"method": "r²SCAN", "program": "dft", "energy_above_hull_meV_per_atom": 9, "magnetic_order": "none"}, "notes_on_the_results": {"notes": ["The free electrons' plasma energy is 4.77 eV (4.9 across c and 4.5 along c). The mean ε₁ first rises through zero at 2.26 eV, but with an ε₂ of 7.8 that is too damped to count as a plasmon. The lowest zero that is sharp, or has little loss, is the plasmon at 12.36 eV.", "Up to 8 eV, the mean ε₂ of the transitions between bands has local peaks of 9.1 at 4.0 eV and 13 at 5.8 eV. It is already over 1 at 0.3 eV, the lowest energy that is looked at, so no onset is given. A clear window, in which it stays under 1 just above the plasmon, is looked for only where the plasmon lies under 5 eV.", "At 633 nm, depending on the polarisation, it reflects 48% across c and 44% along c, a contrast of 4 points.", "Between 0.5 and 5 eV, a small sphere of it in water absorbs with its most prominent peak at 2.28 eV, where its cross-section for each volume is 26 μm² per μm³ and ε is −0.09 + 7.4i for the polarisation that absorbs most. By 5 eV that cross-section has risen further, to 41. The sphere's plasmon needs ε₁ near −3.5 and a small ε₂.", "From 2.17 eV to 2.28 eV, ε₁ is negative for one polarisation and positive for another. But to count as hyperbolic it has to be larger in size than ε₂ in both, and no such range is 0.05 eV wide. Within that stretch it comes nearest at 2.24 eV, where ε is −0.47 + 7.7i across c and 0.50 + 8.4i along c."]}, "run_times": {"this_property": ["r²SCAN single point with independent-particle optics (6 atoms, 486 k-points, 93 bands, k·p interpolation between the k-points): 55 s on 4 vCPUs (AMD EPYC)."]}}